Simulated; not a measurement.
{"formula": "Fr3PuF7", "space_group": "Cm", "property": "electric field gradients and quadrupole couplings", "method": {"name": "r²SCAN+U (U = 1 eV on Pu)", "program": "dft", "known_error": "In our tests on 74 crystals, none a known magnet or with a U, 83 quadrupole couplings lay typically 10% from the measured ones, but small ones can be far off, and in four salts with nearly degenerate d orbitals Fe's Mössbauer splittings were mostly 1.6 to 3 times too large."}, "notes": ["The gradients are for atoms at rest. Vzz is the tensor's principal value of largest size. A site's number counts its element's sites in the structure's order.", "Spin–orbit coupling is left out, which can move the gradients at and beside Pu. In our tests it moved some heavy elements' by next to nothing, and Bi's in Bi₂Se₃ by over half.", "We haven't compared a gradient at Fr1 and Fr2 with measurement, so the known error doesn't cover it.", "The remaining notes are on the crystal's structure and ground state.", "Nearly all the compounds of Fr from which the hull is built are copies of like elements' compounds, so a missing competing phase is likelier than usual.", "With spin–orbit coupling a gap in r²SCAN+U is usually too narrow, so it needn't be nearer the real one than the gap without.", "r²SCAN+U can choose the wrong magnetic order, or give one to a crystal that really has none."], "caution": "Some of these results are doubtful; see the notes after them.", "values": {"sites": {"Fr1": {"Vzz_1e21_V_per_m2": 14.8, "asymmetry": 0.93}, "Fr2": {"Vzz_1e21_V_per_m2": -23.6, "asymmetry": 0.29}, "Pu": {"Vzz_1e21_V_per_m2": null}, "F1": {"Vzz_1e21_V_per_m2": 2.95, "asymmetry": 0.4, "Vzz_axis": "towards a neighbouring Pu"}, "F2": {"Vzz_1e21_V_per_m2": 3.07, "asymmetry": 0.43, "Vzz_axis": "at 16° to its shortest bond (to Pu)"}, "F3": {"Vzz_1e21_V_per_m2": 4.83, "asymmetry": 0.81, "Vzz_axis": "at 12° to its shortest bond (to Pu)"}, "F4": {"Vzz_1e21_V_per_m2": 4.7, "asymmetry": 0.8}, "F5": {"Vzz_1e21_V_per_m2": 3.08, "asymmetry": 0.69, "Vzz_axis": "towards a neighbouring Pu"}}}, "structure": {"cell": {"a": 10.23, "b": 9.258, "c": 7.651, "beta": 131.2}, "sites": [["Fr", "2a", 0, 0, 0], ["Fr", "4b", 0.0153, 0.2671, 0.5603], ["Pu", "2a", 0.5509, 0, 0.1032], ["F", "2a", 0.3674, 0, 0.1648], ["F", "2a", 0.7016, 0, 0.991], ["F", "2a", 0.8278, 0, 0.4553], ["F", "4b", 0.1161, 0.2813, 0.2666], ["F", "4b", 0.3844, 0.1551, 0.8159]], "relaxed_in": "r²SCAN+U (U = 1 eV on Pu)", "starting_structure": "a guess, made by putting other elements into another crystal's structure, with its cell estimated from like compounds, by learned potentials and a fit to DFT's volumes"}, "ground_state": {"method": "r²SCAN+U", "program": "dft", "energy_above_hull_meV_per_atom": 0, "magnetic_order": "ferromagnetic", "kind_of_order_is_decided_in_this_method": false}, "notes_on_the_results": {"notes": ["In 10²¹ V/m², Vzz comes out as −27.6 (asymmetry 0.94) at Pu. That isn't given as a value, since the f shell may be partly filled, and this calculation can't be relied on for which of its orbitals are filled.", "By Löwdin's projections, F3's p orbital along the axis of Vzz holds 1.86 electrons, and the two across it 1.92 each on average; F4's p orbital along the axis of Vzz holds 1.84 electrons, and the two across it 1.91 each on average; F5's p orbital along the axis of Vzz holds 1.85 electrons, and the two across it 1.89 each on average. These counts move charge from anions to cations, so they compare only between sites with like neighbours, and to about 0.03 electron. In our tests an imbalance of under 0.2 electron followed the gradient poorly.", "The gradients are those of the magnetic state, whose order, uneven filling of the orbitals or slight distortion can give a site a gradient or an asymmetry that the structure's symmetry forbids. Where it makes a site's atoms differ, the largest is given. Vzz runs from ±3.82 to 4.70 at F4, from +2.96 to +3.08 at F5 and from −23.6 to −20.5 at Fr2.", "Where the asymmetry is near 1, Vzz's sign and axis say little.", "The remaining notes are on the crystal's structure and ground state.", "The ground state's moments on plutonium are the spins alone, without the orbital moments that spin–orbit coupling brings. The real moments on plutonium, and their order, may be quite different, or they may vanish.", "The magnetic order is undecided, since the lowest states are too close to rank with confidence.", "An order of the f orbitals strains the crystal by up to 1.0% and shifts atoms by up to 0.10 Å, which is averaged out in the structure that is given.", "The electrons with a U may settle in several states, and this is the lowest that a search found in this cell. An order of f orbitals can distort a crystal far more here than it really does."]}, "run_times": {"this_property": ["r²SCAN+U single point with electric field gradients (11 atoms, 180 k-points, spin-polarised): 2.9 min on 16 vCPUs (Intel Xeon).", "r²SCAN+U single point (11 atoms, 180 k-points, spin-polarised): 2.5 min on 16 vCPUs (Intel Xeon).", "Together these used 86 vCPU-minutes."]}}